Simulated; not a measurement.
{"formula": "Co2FeSi", "space_group": "P4/mmm", "property": "band gap", "method": {"name": "HSE06, without phonons or spin–orbit coupling", "program": "dft", "known_error": "In our tests HSE06 closed several narrow gaps, of up to 0.3 eV, and an optical one of 0.75 eV. A zero can also be false where the real crystal has a lower symmetry."}, "notes": ["The remaining notes are on the crystal's structure and ground state.", "r²SCAN puts the magnetic metals Cr, Fe and Co too low in energy beside many of their compounds, so one that has been made can seem unstable, most of all where that element is among its competing phases.", "r²SCAN can give a metal moments that are too large, or that the real one lacks, and can choose the wrong order."], "structure": {"cell": {"a": 2.823, "c": 5.518}, "sites": [["Co", "2g", 0, 0, 0.2575], ["Fe", "1c", 0.5, 0.5, 0], ["Si", "1d", 0.5, 0.5, 0.5]], "relaxed_in": "r²SCAN", "starting_structure": "a calculated one from the Alexandria database"}, "values": {"band_gap_eV": 0.0}, "ground_state": {"method": "r²SCAN", "program": "dft", "energy_above_hull_meV_per_atom": 114, "band_gap_eV": 0.0, "magnetic_order": "ferromagnetic"}, "notes_on_the_results": {"notes": ["Neither spin has a gap at the Fermi level in HSE06.", "The remaining notes are on the crystal's structure and ground state.", "The crystal lies 114 meV per atom above another structure of this formula, one from the Materials Project in space group Fm-3m."]}, "run_times": {"this_property": ["HSE06 single point with band energies (4 atoms, 432 k-points, bands at 8 k-points, spin-polarised): 15 s on 16 vCPUs (AMD EPYC).", "HSE06 single point (4 atoms, 432 k-points, spin-polarised): 17 s on 16 vCPUs (AMD EPYC).", "Together these used 8.5 vCPU-minutes."]}}